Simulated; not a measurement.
{"fragment": "WOF4", "formula": "WOF4", "covered_by": "I*, 7 in the cell, or 5.6 a nm²", "face": "tetragonal WSi₂(112)", "about": "Part of a network of reactions for the thermal atomic layer deposition of WSi2 on itself. The slab was cut from the crystal at rev-vdW-DF2's lattice (a = 3.226, c = 7.858 Å), and is 8.4 Å thick, with its lowest 57% of atoms held and Si outermost. In rev-vdW-DF2 it had the lowest surface energy of 19 endings of 9 low-index faces that aren't polar, each in its smallest cell, at chemical potentials midway between those of the film's equilibria with its two neighbouring solids. In rev-vdW-DF2's tests of this slab with Cl, CO and an adatom, a finer k-mesh than the energies' moved an energy of adsorption by up to 0.005 eV (0.3%), a wider cell (where the site was the same) by 0.04 eV (2.4%), and more held layers by 0.09 eV (5.5%), where the percentages are of those energies' mean size. Its outer atoms shift off their symmetric places, in patterns that lie within 0.02 eV a cell of one another. The film is taken to be this form of the crystal, though it may grow in another, or be amorphous.", "method": "Plane-wave PAW DFT in our DFT code. rev-vdW-DF2 made the structures and vibrations, from starts that learned potentials proposed, and r²SCAN+rVV10, optB88-vdW and RPBE are single points on those structures. optB88-vdW is close kin to rev-vdW-DF2, so their agreement shows little. RPBE has no dispersion, so it binds large fragments too weakly, to the slab and to each other. A star marks what is adsorbed. Energies are electronic, with no zero-point energy unless they say so. PET-MAD ran with D3 dispersion. The slab is W24Si60, with its lowest 48 atoms held, in a cell of 1.24 nm² by 27.5 Å, with a dipole correction. Its k-mesh is 2×2 shifted for structures and 3×3 for energies, which are extrapolated from a Gaussian smearing of 0.2 eV. Each energy had a search for lower electronic states. rev-vdW-DF2's also tested for a magnet, and the other methods have spin only where it found one. In a bond or a structure the slab's atoms are marked (s) and the layer's (l), and z is from the slab's highest atom under the layer alone. Atoms count as bonded within 1.22 times the sum of their covalent radii plus 0.1 Å, and hollows of different stacking aren't told apart. Wavenumbers are with the slab held still, so by the reduced mass the stretch of a bond to one of its atoms is too low, by up to about half where that atom is much the lighter. The layer is held still too, so the stretch of a heavy atom's bond to one of its light atoms can be several times too low. The layer's copies are spectators, and whatever the equation names is added to them. Every structure has that same count, which stay whole on the slab but are arranged anew, and its energy is taken against the layer alone, as its own search arranged it, which needn't be the lowest way. What is added can squeeze the spectators into the rest of a small cell, which can cost more than on a wide face at this coverage. Only a metal atom that is added, bare or in a complex, may bond to spectators, and not if one of its ligands is their like. Any other bond to one counts as another species, and so as another step. Whether such a layer would form, or last at a process's temperature, isn't tested here.", "the_layer_alone_in_rev-vdW-DF2": {"copies_by_their_bonds": {"I to 1 Si": 6, "I to 2 Si and 1 W": 1}, "it_rebuilds_the_face": "It moves atoms of the slab by up to about 1.4 Å."}, "known_errors": ["Against 9 binding energies of H, O and small molecules on Ru, Rh and Ir, derived from measurements, the mean absolute error was 0.33 eV (29% of the mean size) in rev-vdW-DF2, 0.49 (43%) in r²SCAN+rVV10, 0.33 (29%) in optB88-vdW and 0.29 (25%) in RPBE. In rev-vdW-DF2, all of them were too strong. RPBE's error is mostly that of NH₃ and two alkanes, which it binds too weakly or not at all. In rev-vdW-DF2, 7 differences between them of over 0.2 eV (0.61 on average) were 25% off, and 100% had the right sign. So rev-vdW-DF2 missed our pass mark (0.2 eV and 25%, with differences under 50% off and 85% right in sign). Trends between faces are barely tested. No measured case had a halogen, a precursor or a large ligand, or was on Mo or a compound.", "In all 26 whole reactions that were checked against tabulated enthalpies (of metal halides, carbonyls and RuO₄), all four methods put the way from the gaseous precursor to the film too far uphill, by a mean 1.6 to 1.9 eV a molecule (47% to 57% of the mean size). Their spread doesn't show this error, and how it's shared among the steps is unknown.", "That check is of clean faces. Among spectators only two values were checked, water's binding among O on Ru and CO's barrier to burning among O on Rh (with 0.44 of a layer, against the measured 0.5), and the mean absolute error was 0.18 eV (20% of the mean size) in rev-vdW-DF2, 0.33 (37%) in r²SCAN+rVV10, 0.18 (21%) in optB88-vdW and 0.27 (30%) in RPBE. These are too few for a pass.", "A lower arrangement may exist. A fragment that is no step's reactant has seldom had such a start.", "Of 161 random states and tops on covered faces, a search twice as long from another seed found one lower by over 0.1 eV for 29 (18%), by 1.12 eV at most, and only a higher one for 25. It found one for 1 of the 2 that had none.", "In 14 random cases with no spin in the narrower cells, VASP's r²SCAN+rVV10 gave the saddles' heights over their two ends within 0.008 eV of this program's on average (1.0% of their mean size), and 0.04 eV at worst."], "search": "The learned potential PET-MAD relaxed 112 starts, and then 64 changes to the lowest. The starts brought the free molecule down onto the layer or into a hole in it, or took its poses from the clean face, so a lower form may lie behind a barrier. Some were set aside, as two spectators came within bonding distance (5 starts); one of the slab's atoms left its site (1 start). Another learned potential relaxed the lowest again. DFT relaxed 5 of the proposed structures.", "reaction": "WOF4(g) → WOF4*", "its_energy_eV": {"covered": {"rev-vdW-DF2": -0.41, "r²SCAN+rVV10": -0.55, "optB88-vdW": -0.56, "RPBE": 0.26, "range": "0.82 eV, 184% of their mean size (0.15 eV without RPBE)", "signs": "differ, but only by RPBE's"}, "clean": {"rev-vdW-DF2": -0.56, "r²SCAN+rVV10": -0.63, "optB88-vdW": -0.69, "RPBE": -0.02}}, "rise_from_the_clean_face_eV": {"rev-vdW-DF2": 0.15, "r²SCAN+rVV10": 0.08, "optB88-vdW": 0.13, "RPBE": 0.27, "range": "0.19 eV, 121% of their mean size (0.07 eV without RPBE)", "signs": "agree"}, "in_rev-vdW-DF2": {"bonded": "it lies clear of the slab", "bonded_on_the_clean_face": "W to 1 Si", "bonds_to_the_slab_Å": "none, and the nearest contact is 3.88 Å", "own_bonds_Å": {"W1–F2": 1.86, "W1–F3": 1.86, "W1–F4": 1.87, "W1–F5": 1.88, "W1–O6": 1.69}, "bader_charge_e": -0.15, "bader_charges_e": {"W1": 3.07, "F2": -0.6, "F3": -0.61, "F4": -0.63, "F5": -0.63, "O6": -0.75}, "work_function_eV": {"the_layer_alone": 5.13, "with_it": 5.46}, "wavenumbers_cm-1": "19 22 32 50 76 78 145 219 220 231 286 297 315 613 650 658 686 1024", "to_the_nearest_spectators_Å": ["F5–I(l) 3.07", "F3–I(l) 3.24", "W1–I(l) 3.45"], "structure_Å": "W1 0.00 0.00 4.34; F2 0.06 -1.45 5.51; F3 1.86 0.04 4.47; F4 0.13 0.74 2.63; F5 -1.69 -0.66 3.84; O6 -0.43 1.32 5.30; I(l) -2.81 -0.82 0.99; I(l) 3.96 1.04 2.21; I(l) 0.89 -2.64 2.29"}, "notes": ["WOF4* is bound differently on the clean face (W to 1 Si), so the two faces' values are of unlike states."], "doubts": ["Some of these results are doubtful; see the notes after them."], "notes_on_the_results": {"doubts": ["WOF4*, with the layer, moves an atom of the slab by about 1.39 Å, so it doesn't simply lie on the face as that was cut."]}, "run_times": ["a search for a fragment's layers with the learned potential PET-MAD (102 atoms): 2,948 s on 16 vCPUs (AMD EPYC).", "anneals by molecular dynamics, and relaxations with a learned potential, and not DFT (91 atoms): 115 s on one shared H100.", "relaxations with a learned potential, and not DFT, 2 runs (91 to 97 atoms): 1 to 3 s each on one shared H100.", "rev-vdW-DF2 relaxation of a slab in our DFT code, 9 runs (91 to 97 atoms): 81 to 674 s each on 16 vCPUs (AMD EPYC, Intel Xeon).", "rev-vdW-DF2 single point on a slab in our DFT code, with a search for lower electronic states, 4 runs (91 to 97 atoms): 22 to 322 s each on 16 vCPUs (AMD EPYC).", "a search for a fragment's poses with the learned potential PET-MAD (90 atoms): 1,081 s on 16 vCPUs (AMD EPYC).", "a search for a fragment's poses among spectators with the learned potential PET-MAD (97 atoms): 818 s on 16 vCPUs (Intel Xeon).", "r²SCAN+rVV10 single point on a slab in our DFT code, with a search for lower electronic states, 2 runs (91 to 97 atoms): 123 to 137 s each on 16 vCPUs (AMD EPYC).", "optB88-vdW single point on a slab in our DFT code, with a search for lower electronic states, 2 runs (91 to 97 atoms): 51 to 58 s each on 16 vCPUs (AMD EPYC, Intel Xeon).", "RPBE single point on a slab in our DFT code, with a search for lower electronic states, 2 runs (91 to 97 atoms): 47 to 120 s each on 16 vCPUs (AMD EPYC, Intel Xeon).", "rev-vdW-DF2 force constants of an adsorbate by finite differences in our DFT code (97 atoms): 449 s on 16 vCPUs (AMD EPYC)."]}